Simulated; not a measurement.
{"formula": "Re2C", "space_group": "P6_3/mmc", "property": "the elastic constants, and the bulk, shear and Young's moduli", "method": {"name": "small strains, starting from the crystal as relaxed in optB88-vdW", "program": "VASP 6.6.1", "run_in": "optB88-vdW", "as_run": ["VASP strained the relaxed crystal, in optB88-vdW."], "in_general": "The cell is strained slightly along each independent direction, its atoms are relaxed, and the elastic constants are read from the stresses, in the ground state's own method and magnetic order. The moduli are Hill's means for a dense polycrystal at 0 K. They say how a perfect crystal gives at first, and nothing of when it yields or breaks. Our DFT code, VASP or ABINIT gives the forces and stresses, and our own scripts fit the constants to them. Outside our DFT code they also relax the atoms, and they correct VASP's stress for its cutoff."}, "notes": ["VASP strained the relaxed crystal, in optB88-vdW."], "structure": {"cell": {"a": 2.866, "c": 9.904}, "sites": [["Re", "4f", "1/3", "2/3", 0.6081], ["C", "2c", "1/3", "2/3", 0.25]], "relaxed_in": "optB88-vdW", "starting_structure": "a calculated one from the Materials Project"}, "values": {"bulk_modulus_in_GPa": 396, "shear_modulus_in_GPa": 258, "Young's_modulus_in_GPa": 635}, "notes_on_the_results": {"notes": ["Elastic constants in GPa (atoms relaxed under strains of about 2%, x along a and y in the plane of a and b): C₁₁ = 707, C₁₂ = 221, C₁₃ = 203, C₃₃ = 922, C₄₄ = 243.", "A polycrystal, by Hill's mean: bulk modulus 396 GPa, shear modulus 258 GPa, Young's modulus 635 GPa, Poisson's ratio 0.23."]}, "run_times": {"this_calculation": ["The learned potential PET-OMat, finite-difference Hessian to precondition DFT's relaxation, 4 runs (6 atoms): 13 to 14 s each on 4 vCPUs (AMD EPYC), summing to 53 s.", "VASP, optB88-vdW relaxation in a fixed cell for the elastic constants, 4 runs (6 atoms, 4,032 k-points, 3 steps): 4.7 to 17 min each on 16 vCPUs, summing to 42 min.", "Together these used 11 vCPU-hours."]}}